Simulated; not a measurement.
{"subject": "a clean grain boundary", "material": "Cu (fcc)", "boundary": "Σ59 (7-13)[11-2] symmetric tilt boundary", "method": "Plane-wave PAW DFT in our DFT code, at 0 K, without vibrations or spin–orbit coupling. The cell is a periodic bicrystal of 52 atoms, with two equivalent boundaries about 12 Å apart. r²SCAN relaxed its atoms (to 0.01 eV/Å, from a shaken start in place of the program's test for saddles) and its third vector, with the other two held at r²SCAN's bulk lattice. The boundary's energy is the bicrystal's excess over the perfect crystal, on the same k-points in the plane. The work of separation is the energy to part one boundary into two faces in the same repeat, so it has no plastic work and no larger reconstruction. The faces are as the cut leaves them, and may keep part of the boundary. r²SCAN relaxed the faces on a coarser mesh, and their energy is on the bicrystal's. The values in PBEsol and RPBE are single points on r²SCAN's structures, scaled evenly to each method's own bulk volume. The bicrystal's mesh has 130 k-points, a Gaussian smearing of 0.15 eV is extrapolated to none, and the smooth cutoff's middle is 450 eV in r²SCAN, 450 eV in PBEsol and 450 eV in RPBE. The search for lower electronic states was on for these energies.", "search": "Potentials only proposed the structures. 1,338 trials, many with annealing, varied the grains' slide and the boundary's number of atoms, in repeats of up to 2 coincidence cells. Most ran on the learned potential NEP89, and the learned potential PET-MAD ranked the best. The first two searches, which were independent, ended on the same energy. r²SCAN relaxed 7 candidates, and this is the lowest that ended soundly, or the simplest within 0.003 J/m² plus 0.7% of it. The cut is the weakest that the potential found among 35 flat and wavy ones.", "lab_check": "This sort missed its lab check, of clean boundaries in metals. The median of three of our higher-energy boundaries stood for a polycrystal. The energies were measured hot, and ours are at 0 K. Works of separation are unchecked.", "our_tests": "These are of samples from all our crystals. Of 62 boundaries searched again, about three times as long and from other seeds, 4 fell by 3 to 5% in energy and no other by over 1%. In 30, grains 1.7 times as thick changed the energy by 1.3% on average (at most 6.5%), and the excess volume by 0.03 Å (10% of its mean). Relaxing 13 again, with no symmetry and the program's own tolerances and test for saddles, left 12 within 0.5%, while one grain of the other transformed. On six, VASP's r²SCAN was within 3% of our DFT code's in the work of separation, and in the energy within 4%, or 0.003 J/m² for a twin of 0.02.", "geometry": {"relation": "The upper grain is the lower one turned by 180° about the boundary's normal.", "disorientation_deg": 46.0, "lower_grain's_directions": {"x": "[11-2]", "y": "[-1 17 8]"}, "r²SCAN_lattice_constants_A": [3.576, 3.576, 3.576], "in_series": ["symmetric tilt about [11-2], at 85.1° (the tilt angle, which is 0° on (1-10))"]}, "boundary_energy_J_m2": {"r²SCAN": 1.018, "PBEsol": 1.07, "RPBE": 0.828}, "work_of_separation_J_m2": {"r²SCAN": 2.79, "PBEsol": 2.93, "RPBE": 1.93}, "agreement": "The methods agree on the sign of the boundary's energy, and span 24% of r²SCAN's value. The methods agree on the sign of the work of separation, and span 36% of r²SCAN's value.", "r²SCAN_form": {"about": "A bond joins atoms within 3.05 Å. An atom is disturbed if its nearest shells, of twelve or more atoms, lie, as a root mean square, over a tenth of the shortest bond from their places in either grain. A hole's radius is the distance from its middle to the nearest nucleus. Counts are for one boundary.", "excess_volume_A3_per_A2": 0.34, "repeat_in_coincidence_cells": 1, "repeat's_area_A2": 24.6, "the_boundary's_plane_is": "a mirror", "disturbed_atoms_per_nm2": 32.6, "net_bonds_missing_per_nm2": 16.3, "bonds_cut_in_separation_per_nm2": 53.0, "shortest_distances_A": {"bicrystal": {"Cu–Cu": 2.24}, "bulk": {"Cu–Cu": 2.53}}, "roomiest_hole's_radius_A": {"bicrystal": 2.11, "bulk": 1.79}}, "r²SCAN_sites": {"about": "The 8 most disturbed of the boundary's unlike sites, and then the bulk's.", "columns": ["element", "height_over_the_boundary_A", "in_each_repeat", "bonds", "shortest_bond_A", "mean_bond_A", "voronoi_volume_A3", "bader_charge_e"], "rows": [["Cu", 0.0, 1, 11, 2.45, 2.53, 12.2, -0.02], ["Cu", 0.0, 1, 13, 2.61, 2.72, 14.1, 0.09], ["Cu", 1.12, 2, 10, 2.24, 2.47, 11.6, -0.05], ["Cu", 1.24, 2, 11, 2.47, 2.56, 12.6, 0.0], ["Cu", 1.77, 2, 11, 2.45, 2.53, 12.3, 0.01], ["Cu", 2.23, 2, 12, 2.45, 2.56, 11.7, 0.01], ["Cu", 2.73, 2, 12, 2.38, 2.54, 11.5, -0.01], ["Cu", 3.25, 2, 12, 2.36, 2.53, 11.4, 0.01], ["Cu", "bulk", null, 12, 2.53, 2.53, 11.4, 0.0]]}, "r²SCAN_other_forms": [{"repeat_in_coincidence_cells": 2, "boundary_energy_J_m2": 1.023, "excess_volume_A3_per_A2": 0.28}, {"repeat_in_coincidence_cells": 2, "boundary_energy_J_m2": 1.037, "excess_volume_A3_per_A2": 0.28}], "r²SCAN_structure": {"about": "The relaxed bicrystal, in Cartesian Å. One boundary lies at z = 12.44, and the other at about 0.", "cell": [[4.379, 0.0, 0.0], [0.73, 5.606, 0.0], [0.0, 0.0, 24.877]], "atoms": ["Cu 2.22 1.22 0.00", "Cu 3.64 4.32 0.00", "Cu 1.46 3.50 1.12", "Cu 4.42 0.31 1.24", "Cu 3.64 2.59 1.77", "Cu 2.96 5.09 2.23", "Cu 1.45 1.75 2.73", "Cu 0.70 4.20 3.25", "Cu 3.66 0.95 3.66", "Cu 2.91 3.32 4.10", "Cu 1.47 0.09 4.59", "Cu 0.73 2.47 5.06", "Cu 4.37 4.85 5.54", "Cu 2.92 1.62 5.98", "Cu 2.19 3.98 6.45", "Cu 0.73 0.76 6.90", "Cu 4.38 3.14 7.38", "Cu 3.63 5.52 7.85", "Cu 2.20 2.28 8.34", "Cu 1.45 4.66 8.78", "Cu 4.40 1.40 9.19", "Cu 3.66 3.86 9.71", "Cu 2.15 0.52 10.21", "Cu 1.47 3.02 10.67", "Cu 0.69 5.30 11.20", "Cu 3.65 2.10 11.32", "Cu 1.47 1.29 12.44", "Cu 2.89 4.38 12.44", "Cu 3.65 2.10 13.56", "Cu 0.69 5.30 13.68", "Cu 1.47 3.02 14.21", "Cu 2.15 0.52 14.67", "Cu 3.66 3.86 15.17", "Cu 4.40 1.40 15.69", "Cu 1.45 4.66 16.10", "Cu 2.20 2.28 16.54", "Cu 3.63 5.52 17.03", "Cu 4.38 3.14 17.49", "Cu 0.73 0.76 17.98", "Cu 2.19 3.98 18.42", "Cu 2.92 1.62 18.89", "Cu 4.37 4.85 19.34", "Cu 0.73 2.47 19.82", "Cu 1.47 0.09 20.29", "Cu 2.91 3.32 20.78", "Cu 3.66 0.95 21.21", "Cu 0.70 4.20 21.63", "Cu 1.45 1.75 22.15", "Cu 2.96 5.09 22.65", "Cu 3.64 2.59 23.11", "Cu 4.42 0.31 23.64", "Cu 1.46 3.50 23.76"]}, "run_times": ["search for the boundary's low forms, on the learned potential NEP89 (in LAMMPS) and the learned potential PET-MAD, 2 runs: 289 to 314 s each on 16 vCPUs (AMD EPYC).", "r²SCAN relaxation of the bulk, in our DFT code (1 atoms): 13 s on 16 vCPUs (AMD EPYC).", "r²SCAN relaxation of one form of the boundary, with single points of it and of the perfect crystal, in our DFT code, 7 runs (50 to 106 atoms): 110 to 476 s each on 16 vCPUs (AMD EPYC).", "r²SCAN single points of the bicrystal and the perfect crystal, in our DFT code (52 atoms): 281 s on 16 vCPUs (AMD EPYC).", "search for the weakest cut, on the learned potential PET-MAD (52 atoms): 62 s on 16 vCPUs (AMD EPYC).", "r²SCAN relaxation and single point of the cleaved cell, in our DFT code (52 atoms): 353 s on 16 vCPUs (AMD EPYC).", "PBEsol relaxation of the bulk, in our DFT code (1 atoms): 12 s on 16 vCPUs (AMD EPYC).", "PBEsol single points of the bicrystal and the perfect crystal, in our DFT code (52 atoms): 162 s on 16 vCPUs (AMD EPYC).", "PBEsol single point of the cleaved cell, in our DFT code (52 atoms): 188 s on 16 vCPUs (AMD EPYC).", "RPBE relaxation of the bulk, in our DFT code (1 atoms): 13 s on 16 vCPUs (AMD EPYC).", "RPBE single points of the bicrystal and the perfect crystal, in our DFT code (52 atoms): 158 s on 16 vCPUs (AMD EPYC).", "RPBE single point of the cleaved cell, in our DFT code (52 atoms): 292 s on 16 vCPUs (AMD EPYC).", "r²SCAN single points of the bicrystal and the perfect crystal, in our DFT code, 2 runs (102 atoms): 273 to 403 s each on 32 vCPUs (AMD EPYC)."]}